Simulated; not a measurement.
{"series": "A free film of polar orthorhombic (Pmn2₁) HfO2 with (100) faces, 8 layers of cations thick, at its crystal's own lattice, with n × (H2O taken up) on each face of the cell", "what_changes": "the number n", "about": "These values are gathered from the members' own records, and the series may have further members that aren't given here. A pair of members is compared in the methods that have both. The methods disagree on it if two put it in opposite orders, each by more than any stated margin, and it's otherwise too close to tell if one is within that margin. Signs are counted likewise. A percentage is null where the mean size is within the margin. Agreement between methods doesn't show that they're right.", "quantities": [{"quantity": "the mean surface energy of its two faces, against free H2O at 0 K, in J/m²", "methods_and_checks": ["Single points, in VASP unless another code is named, on r²SCAN+rVV10 structures that the learned potential PET-MAD searched, at 0 K with static nuclei. One-shot HSE06 is HSE06's energy and levels on r²SCAN+rVV10's orbitals, without self-consistency. r²SCAN+rVV10's adsorption energies of water, with no vibrations, against 10 heats measured on oxides' powders: 39% off on average (our mark is 25%), and 10 are too large in size; the changes between them are 59% off (mark 50%), and 26 of 33 go the right way. This missed our marks. r²SCAN+rVV10's adsorption energies of water and ammonia, with no vibrations, against 6 from thermal desorption off single faces of TiO2 and MgO: 24% off on average (our mark is 25%), and 5 are too large in size; the changes between them are 40% off (mark 50%), and 6 of 6 go the right way. This met our marks. r²SCAN+rVV10's surface energies with water, against 7 measured on powders: 62% off on average (our mark is 25%), and 0 are too large in size; the changes between them are 92% off (mark 50%), and 13 of 17 go the right way. This missed our marks. A search with twice the effort, from another seed, found a lower form, by over 0.02 J/m², in 3 of 34 films with an ending or moved ions that keep their phase. The largest gain was 0.09 J/m², or 8% of their mean surface energy. The records give the forms so found, but a film with no such start may have missed as much."], "members": [{"member": "n = 2", "note": "The bare film that its change counts from is only metastable, 0.07 J/m² over one that has left the phase, in r²SCAN+rVV10.", "r²SCAN+rVV10": 0.43, "r²SCAN": 0.283, "PBEsol": 0.278, "LDA": 0.239, "one-shot HSE06": 0.267}, {"member": "n = 3", "note": "The bare film that its change counts from is only metastable, 0.07 J/m² over one that has left the phase, in r²SCAN+rVV10.", "r²SCAN+rVV10": -0.048, "r²SCAN": -0.122, "PBEsol": -0.144, "LDA": -0.37, "one-shot HSE06": -0.036}], "agreement": {"margin": 0.02, "all methods": {"on_each_member's_sign": {"agree": 2, "disagree": 0}, "on_each_pair's_order": {"agree": 1, "disagree": 0}}, "r²SCAN against r²SCAN+rVV10": {"on_each_member's_sign": {"agree": 2, "disagree": 0}, "on_each_pair's_order": {"agree": 1, "disagree": 0}, "mean_difference": -0.111, "mean_absolute_difference_as_percent_of_the_mean_size": 46.2, "mean_absolute_difference_in_changes_between_members_as_percent_of_their_mean_size": 15.3}, "PBEsol against r²SCAN+rVV10": {"on_each_member's_sign": {"agree": 2, "disagree": 0}, "on_each_pair's_order": {"agree": 1, "disagree": 0}, "mean_difference": -0.124, "mean_absolute_difference_as_percent_of_the_mean_size": 51.9, "mean_absolute_difference_in_changes_between_members_as_percent_of_their_mean_size": 11.7}, "LDA against r²SCAN+rVV10": {"on_each_member's_sign": {"agree": 2, "disagree": 0}, "on_each_pair's_order": {"agree": 1, "disagree": 0}, "mean_difference": -0.257, "mean_absolute_difference_as_percent_of_the_mean_size": 107.3, "mean_absolute_difference_in_changes_between_members_as_percent_of_their_mean_size": 27.4}, "one-shot HSE06 against r²SCAN+rVV10": {"on_each_member's_sign": {"agree": 2, "disagree": 0}, "on_each_pair's_order": {"agree": 1, "disagree": 0}, "mean_difference": -0.0755, "mean_absolute_difference_as_percent_of_the_mean_size": 36.6, "mean_absolute_difference_in_changes_between_members_as_percent_of_their_mean_size": 36.6}}}, {"quantity": "the film's energy over the compound's usual crystal, against free H2O at 0 K, in meV per cation", "methods_and_checks": ["Single points, in VASP unless another code is named, on r²SCAN+rVV10 structures that the learned potential PET-MAD searched, at 0 K with static nuclei. One-shot HSE06 is HSE06's energy and levels on r²SCAN+rVV10's orbitals, without self-consistency. r²SCAN+rVV10's adsorption energies of water, with no vibrations, against 10 heats measured on oxides' powders: 39% off on average (our mark is 25%), and 10 are too large in size; the changes between them are 59% off (mark 50%), and 26 of 33 go the right way. This missed our marks. r²SCAN+rVV10's adsorption energies of water and ammonia, with no vibrations, against 6 from thermal desorption off single faces of TiO2 and MgO: 24% off on average (our mark is 25%), and 5 are too large in size; the changes between them are 40% off (mark 50%), and 6 of 6 go the right way. This met our marks. r²SCAN+rVV10's surface energies with water, against 7 measured on powders: 62% off on average (our mark is 25%), and 0 are too large in size; the changes between them are 92% off (mark 50%), and 13 of 17 go the right way. This missed our marks. A search with twice the effort, from another seed, found a lower form, by over 0.02 J/m², in 3 of 34 films with an ending or moved ions that keep their phase. The largest gain was 0.09 J/m², or 8% of their mean surface energy. The records give the forms so found, but a film with no such start may have missed as much."], "members": [{"member": "n = 2", "note": "The bare film that its change counts from is only metastable, 0.07 J/m² over one that has left the phase, in r²SCAN+rVV10.", "r²SCAN+rVV10": 240.4, "r²SCAN": 210.8, "PBEsol": 199.3, "LDA": 173.4, "one-shot HSE06": 217.2}, {"member": "n = 3", "note": "The bare film that its change counts from is only metastable, 0.07 J/m² over one that has left the phase, in r²SCAN+rVV10.", "r²SCAN+rVV10": 95.4, "r²SCAN": 88.0, "PBEsol": 71.4, "LDA": -11.2, "one-shot HSE06": 125.2}], "agreement": {"margin": 3.0, "all methods": {"on_each_member's_sign": {"agree": 1, "disagree": 1}, "on_each_pair's_order": {"agree": 1, "disagree": 0}}, "r²SCAN against r²SCAN+rVV10": {"on_each_member's_sign": {"agree": 2, "disagree": 0}, "on_each_pair's_order": {"agree": 1, "disagree": 0}, "mean_difference": -18.5, "mean_absolute_difference_as_percent_of_the_mean_size": 11.0, "mean_absolute_difference_in_changes_between_members_as_percent_of_their_mean_size": 15.3}, "PBEsol against r²SCAN+rVV10": {"on_each_member's_sign": {"agree": 2, "disagree": 0}, "on_each_pair's_order": {"agree": 1, "disagree": 0}, "mean_difference": -32.5, "mean_absolute_difference_as_percent_of_the_mean_size": 19.4, "mean_absolute_difference_in_changes_between_members_as_percent_of_their_mean_size": 11.8}, "LDA against r²SCAN+rVV10": {"on_each_member's_sign": {"agree": 1, "disagree": 1}, "on_each_pair's_order": {"agree": 1, "disagree": 0}, "mean_difference": -86.8, "mean_absolute_difference_as_percent_of_the_mean_size": 51.7, "mean_absolute_difference_in_changes_between_members_as_percent_of_their_mean_size": 27.3}, "one-shot HSE06 against r²SCAN+rVV10": {"on_each_member's_sign": {"agree": 2, "disagree": 0}, "on_each_pair's_order": {"agree": 1, "disagree": 0}, "mean_difference": 3.3, "mean_absolute_difference_as_percent_of_the_mean_size": 15.8, "mean_absolute_difference_in_changes_between_members_as_percent_of_their_mean_size": 36.6}}}, {"quantity": "the film's gap, in eV", "methods_and_checks": ["Single points, in VASP unless another code is named, on r²SCAN+rVV10 structures that the learned potential PET-MAD searched, at 0 K with static nuclei. One-shot HSE06 is HSE06's energy and levels on r²SCAN+rVV10's orbitals, without self-consistency. The crystals' ionisation energies in HSE06, one-shot or self-consistent, against 9 from photoemission on oxides and GaN: 7% off on average (our mark is 10%), and 3 are too large in size; the changes between them are 71% off (mark 50%), and 24 of 27 go the right way. This missed our marks. A search with twice the effort, from another seed, found a lower form, by over 0.02 J/m², in 3 of 34 films with an ending or moved ions that keep their phase. The largest gain was 0.09 J/m², or 8% of their mean surface energy. The records give the forms so found, but a film with no such start may have missed as much. With hydrogen on the faces, the levels depend on which of several nearly tied arrangements is lowest. In 33 of our first 94 watered films with several forms, those within 0.1 eV of each other differed by over 0.5 eV in the vacuum's step, and by up to 1.9 eV, or 30% of an ionisation energy. One-shot gaps are wider than self-consistent ones by 10% in TiO2, 32% in CeO2, and within 5% of them in our other compounds that had both."], "members": [{"member": "n = 2", "note": "The bare film that its change counts from is only metastable, 0.07 J/m² over one that has left the phase, in r²SCAN+rVV10.", "r²SCAN+rVV10": 4.47, "one-shot HSE06": 5.71}, {"member": "n = 3", "note": "The bare film that its change counts from is only metastable, 0.07 J/m² over one that has left the phase, in r²SCAN+rVV10.", "r²SCAN+rVV10": 4.51, "one-shot HSE06": 5.73}], "agreement": {"margin": 0.05, "one-shot HSE06 against r²SCAN+rVV10": {"on_each_member's_sign": {"agree": 2, "disagree": 0}, "on_each_pair's_order": {"agree": 0, "disagree": 0, "too_close_to_tell": 1}, "mean_difference": 1.23, "mean_absolute_difference_as_percent_of_the_mean_size": 27.4, "mean_absolute_difference_in_changes_between_members_as_percent_of_their_mean_size": null}}}, {"quantity": "the crystal's ionisation energy through the film's faces, as their mean, in eV", "methods_and_checks": ["Single points, in VASP unless another code is named, on r²SCAN+rVV10 structures that the learned potential PET-MAD searched, at 0 K with static nuclei. One-shot HSE06 is HSE06's energy and levels on r²SCAN+rVV10's orbitals, without self-consistency. The crystals' ionisation energies in HSE06, one-shot or self-consistent, against 9 from photoemission on oxides and GaN: 7% off on average (our mark is 10%), and 3 are too large in size; the changes between them are 71% off (mark 50%), and 24 of 27 go the right way. This missed our marks. A search with twice the effort, from another seed, found a lower form, by over 0.02 J/m², in 3 of 34 films with an ending or moved ions that keep their phase. The largest gain was 0.09 J/m², or 8% of their mean surface energy. The records give the forms so found, but a film with no such start may have missed as much. With hydrogen on the faces, the levels depend on which of several nearly tied arrangements is lowest. In 33 of our first 94 watered films with several forms, those within 0.1 eV of each other differed by over 0.5 eV in the vacuum's step, and by up to 1.9 eV, or 30% of an ionisation energy. One-shot gaps are wider than self-consistent ones by 10% in TiO2, 32% in CeO2, and within 5% of them in our other compounds that had both."], "members": [{"member": "n = 2", "note": "The bare film that its change counts from is only metastable, 0.07 J/m² over one that has left the phase, in r²SCAN+rVV10.", "r²SCAN+rVV10": 6.92, "one-shot HSE06": 7.67}, {"member": "n = 3", "note": "The bare film that its change counts from is only metastable, 0.07 J/m² over one that has left the phase, in r²SCAN+rVV10.", "r²SCAN+rVV10": 5.98, "one-shot HSE06": 6.73}], "agreement": {"margin": 0.05, "one-shot HSE06 against r²SCAN+rVV10": {"on_each_member's_sign": {"agree": 2, "disagree": 0}, "on_each_pair's_order": {"agree": 1, "disagree": 0}, "mean_difference": 0.75, "mean_absolute_difference_as_percent_of_the_mean_size": 11.6, "mean_absolute_difference_in_changes_between_members_as_percent_of_their_mean_size": 0.0}}}, {"quantity": "the energy of the change from the bare film, against free H2O at 0 K, in eV for each (H2O taken up)", "methods_and_checks": ["Single points, in VASP unless another code is named, on r²SCAN+rVV10 structures that the learned potential PET-MAD searched, at 0 K with static nuclei. One-shot HSE06 is HSE06's energy and levels on r²SCAN+rVV10's orbitals, without self-consistency. r²SCAN+rVV10's adsorption energies of water, with no vibrations, against 10 heats measured on oxides' powders: 39% off on average (our mark is 25%), and 10 are too large in size; the changes between them are 59% off (mark 50%), and 26 of 33 go the right way. This missed our marks. r²SCAN+rVV10's adsorption energies of water and ammonia, with no vibrations, against 6 from thermal desorption off single faces of TiO2 and MgO: 24% off on average (our mark is 25%), and 5 are too large in size; the changes between them are 40% off (mark 50%), and 6 of 6 go the right way. This met our marks. r²SCAN+rVV10's surface energies with water, against 7 measured on powders: 62% off on average (our mark is 25%), and 0 are too large in size; the changes between them are 92% off (mark 50%), and 13 of 17 go the right way. This missed our marks. A search with twice the effort, from another seed, found a lower form, by over 0.02 J/m², in 3 of 34 films with an ending or moved ions that keep their phase. The largest gain was 0.09 J/m², or 8% of their mean surface energy. The records give the forms so found, but a film with no such start may have missed as much."], "members": [{"member": "n = 2", "note": "The bare film that its change counts from is only metastable, 0.07 J/m² over one that has left the phase, in r²SCAN+rVV10.", "r²SCAN+rVV10": -2.145, "r²SCAN": -2.021, "PBEsol": -1.888, "LDA": -2.212, "one-shot HSE06": -1.877}, {"member": "n = 3", "note": "The bare film that its change counts from is only metastable, 0.07 J/m² over one that has left the phase, in r²SCAN+rVV10.", "r²SCAN+rVV10": -1.817, "r²SCAN": -1.675, "PBEsol": -1.6, "LDA": -1.967, "one-shot HSE06": -1.497}], "agreement": {"margin": 0.03, "all methods": {"on_each_member's_sign": {"agree": 2, "disagree": 0}, "on_each_pair's_order": {"agree": 1, "disagree": 0}}, "r²SCAN against r²SCAN+rVV10": {"on_each_member's_sign": {"agree": 2, "disagree": 0}, "on_each_pair's_order": {"agree": 1, "disagree": 0}, "mean_difference": 0.133, "mean_absolute_difference_as_percent_of_the_mean_size": 6.7, "mean_absolute_difference_in_changes_between_members_as_percent_of_their_mean_size": 5.5}, "PBEsol against r²SCAN+rVV10": {"on_each_member's_sign": {"agree": 2, "disagree": 0}, "on_each_pair's_order": {"agree": 1, "disagree": 0}, "mean_difference": 0.237, "mean_absolute_difference_as_percent_of_the_mean_size": 12.0, "mean_absolute_difference_in_changes_between_members_as_percent_of_their_mean_size": 12.2}, "LDA against r²SCAN+rVV10": {"on_each_member's_sign": {"agree": 2, "disagree": 0}, "on_each_pair's_order": {"agree": 1, "disagree": 0}, "mean_difference": -0.109, "mean_absolute_difference_as_percent_of_the_mean_size": 5.5, "mean_absolute_difference_in_changes_between_members_as_percent_of_their_mean_size": 25.3}, "one-shot HSE06 against r²SCAN+rVV10": {"on_each_member's_sign": {"agree": 2, "disagree": 0}, "on_each_pair's_order": {"agree": 1, "disagree": 0}, "mean_difference": 0.294, "mean_absolute_difference_as_percent_of_the_mean_size": 14.8, "mean_absolute_difference_in_changes_between_members_as_percent_of_their_mean_size": 15.9}}}, {"quantity": "the mean surface stress, in N/m", "methods_and_checks": ["Single points, in VASP unless another code is named, on r²SCAN+rVV10 structures that the learned potential PET-MAD searched, at 0 K with static nuclei. One-shot HSE06 is HSE06's energy and levels on r²SCAN+rVV10's orbitals, without self-consistency. It hasn't been checked against measurements. A search with twice the effort, from another seed, found a lower form, by over 0.02 J/m², in 3 of 34 films with an ending or moved ions that keep their phase. The largest gain was 0.09 J/m², or 8% of their mean surface energy. The records give the forms so found, but a film with no such start may have missed as much."], "members": [{"member": "n = 2", "note": "The bare film that its change counts from is only metastable, 0.07 J/m² over one that has left the phase, in r²SCAN+rVV10.", "r²SCAN+rVV10": 0.4}, {"member": "n = 3", "note": "The bare film that its change counts from is only metastable, 0.07 J/m² over one that has left the phase, in r²SCAN+rVV10.", "r²SCAN+rVV10": 1.02}]}, {"quantity": "the polar shift in the film's middle, as a percentage of the crystal's", "methods_and_checks": ["Single points, in VASP unless another code is named, on r²SCAN+rVV10 structures that the learned potential PET-MAD searched, at 0 K with static nuclei. One-shot HSE06 is HSE06's energy and levels on r²SCAN+rVV10's orbitals, without self-consistency. It hasn't been checked against measurements. A search with twice the effort, from another seed, found a lower form, by over 0.02 J/m², in 3 of 34 films with an ending or moved ions that keep their phase. The largest gain was 0.09 J/m², or 8% of their mean surface energy. The records give the forms so found, but a film with no such start may have missed as much. With hydrogen on the faces, the levels depend on which of several nearly tied arrangements is lowest. In 33 of our first 94 watered films with several forms, those within 0.1 eV of each other differed by over 0.5 eV in the vacuum's step, and by up to 1.9 eV, or 30% of an ionisation energy."], "members": [{"member": "n = 2", "note": "The bare film that its change counts from is only metastable, 0.07 J/m² over one that has left the phase, in r²SCAN+rVV10.", "r²SCAN+rVV10": 99.0}, {"member": "n = 3", "note": "The bare film that its change counts from is only metastable, 0.07 J/m² over one that has left the phase, in r²SCAN+rVV10.", "r²SCAN+rVV10": 99.0}]}]}